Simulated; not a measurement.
{"formula": "Rb2WCl2F4", "space_group": "C2/m", "property": "a calculation that gave no result", "of": {"calculation": "magnetocrystalline anisotropy", "settings": {"functional": "r2SCAN", "self-consistent": false}}, "method": {"name": "magnetocrystalline anisotropy, for the crystal as relaxed in r²SCAN+U (U = 3 eV on W)", "program": "dft"}, "notes": ["The remaining notes are on the crystal's structure and ground state.", "The gap in r²SCAN+U may be too narrow, but a U on Mo or W can also open a gap in a crystal that is really a metal.", "The magnetic orders were compared without spin–orbit coupling, which is strong on W, and can change which is lowest.", "r²SCAN+U can choose the wrong magnetic order, or give one to a crystal that really has none."], "caution": "The crystal's structure or ground state is in some doubt; see the notes after the results.", "structure": {"cell": {"a": 12.167, "b": 6.243, "c": 5.169, "beta": 93.28}, "sites": [["Rb", "4i", 0.3598, 0, 0.3432], ["W", "2a", 0, 0, 0], ["Cl", "4i", 0.1826, 0, 0.823], ["F", "8j", 0.0496, 0.2266, 0.2397]], "relaxed_in": "r²SCAN+U (U = 3 eV on W)", "starting_structure": "a calculated one from the Alexandria database"}, "ground_state": {"method": "r²SCAN+U", "program": "dft", "energy_above_hull_meV_per_atom": 0, "magnetic_order": "antiferromagnetic", "kind_of_order_is_decided_in_this_method": false}, "notes_on_the_results": {"notes": ["The anisotropy is not settled, since second variation couldn't be solved, and self-consistent runs alone aren't made for an order of so low a symmetry. The finest k-mesh has 30 points, with a smearing of 0.05 eV.", "The remaining notes are on the crystal's structure and ground state.", "The magnetic order is undecided, since the lowest states are too close to rank with confidence.", "The gap depends on the order: in r²SCAN+U and on the same k-points, another state, with a net moment of 2.0 μB per formula unit, has a gap that is 0.12 eV narrower."]}, "run_times": {"this_calculation": ["r²SCAN single point with force-theorem magnetic anisotropy, stopped by an error (18 atoms, 30 k-points, spin-polarised): 16 s on 16 vCPUs (AMD EPYC).", "r²SCAN single point (18 atoms, 30 k-points, spin-polarised): 19 s on 4 vCPUs (AMD EPYC).", "pymatgen, Ewald sums of magnetic dipoles: 1 s on 4 vCPUs (AMD EPYC).", "Together these used 5.6 vCPU-minutes."]}}